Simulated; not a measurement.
{"material": "amorphous Ta₅₄Si₂₅Zr₂₁ oxide", "nominal_atomic_percent": {"O": 69.42, "Si": 7.65, "Ta": 16.51, "Zr": 6.42}, "how_its_cells_were_made": "The learned potential PET-MAD-S 1.6 cooled 6 melts of about 99 atoms (starting temperature 4000 to 4500 K) at 88 to 98 K/ps, with its pressure corrected to DFT's, to 45% of their starting temperature, and then to 300 K in a few ps. VASP, in r²SCAN+rVV10 without spin, then relaxed each glass's atoms and volume at 0 K. Springs kept the hot anions from pairing. So fast a quench leaves more disorder than a real glass has, and the composition may really crystallise or unmix.", "cell": "Number 4 of 6. One cell's values scatter about the glass's.", "atoms_in_the_cell": {"O": 68, "Si": 7, "Ta": 16, "Zr": 7}, "structure": {"method": "A learned potential's quench, last relaxed in r²SCAN+rVV10 by our DFT code.", "cubic_cell_side_angstrom": 10.897, "positions_angstrom": {"O": [[9.57, 4.24, 8.4], [7.29, 6.17, 6.47], [9.72, 2.44, 1.28], [8.04, 7.24, 0.84], [5.43, 5.91, 10.16], [0.98, 0.69, 7.27], [5.52, 4.87, 4.81], [1.7, 5.15, 5.52], [8.28, 2.0, 9.86], [7.81, 4.72, 1.32], [8.49, 6.53, 9.24], [8.0, 3.48, 6.19], [0.21, 6.11, 8.51], [6.81, 2.64, 3.68], [10.57, 1.65, 3.8], [4.24, 2.71, 5.19], [10.51, 10.84, 1.15], [10.18, 5.41, 5.88], [10.23, 5.26, 10.87], [5.94, 8.45, 0.47], [2.52, 5.3, 7.72], [7.73, 6.16, 3.93], [4.55, 2.45, 10.68], [9.06, 3.8, 3.78], [4.8, 10.86, 0.31], [5.01, 9.99, 2.64], [0.91, 2.79, 8.69], [4.48, 1.69, 2.45], [2.89, 7.34, 9.74], [5.46, 7.01, 2.79], [3.76, 3.1, 7.63], [5.4, 0.34, 5.03], [5.28, 4.42, 1.96], [6.44, 8.59, 5.1], [4.9, 5.66, 7.68], [1.91, 1.44, 0.27], [2.86, 0.42, 5.73], [7.88, 10.26, 0.03], [3.41, 8.74, 1.07], [1.85, 9.78, 9.62], [1.02, 3.68, 1.88], [0.44, 9.16, 7.41], [2.0, 6.9, 3.47], [2.85, 4.31, 10.12], [10.62, 0.49, 9.52], [6.69, 1.71, 1.03], [9.53, 1.79, 7.5], [5.94, 10.46, 7.39], [0.01, 5.65, 3.09], [0.94, 8.25, 0.57], [1.75, 7.73, 5.81], [3.22, 4.35, 3.55], [10.2, 7.95, 5.2], [6.39, 2.03, 7.62], [8.03, 0.75, 5.35], [8.7, 9.46, 6.73], [8.32, 0.62, 2.6], [0.86, 2.8, 5.91], [3.44, 9.19, 4.43], [3.49, 8.94, 7.11], [6.63, 8.01, 8.83], [2.67, 6.19, 1.04], [2.1, 0.87, 3.42], [9.64, 8.79, 9.89], [4.23, 6.87, 5.49], [3.37, 0.64, 8.39], [7.07, 4.38, 8.79], [10.76, 10.48, 5.27]], "Si": [[5.1, 1.45, 0.89], [10.25, 9.25, 6.2], [2.43, 7.68, 0.39], [4.86, 9.44, 1.1], [3.28, 8.17, 5.67], [10.87, 1.5, 8.3], [9.83, 5.58, 9.34]], "Ta": [[1.03, 1.12, 5.2], [5.12, 3.39, 3.47], [2.14, 10.07, 7.84], [8.57, 1.81, 3.94], [6.02, 6.82, 4.5], [3.65, 5.69, 9.27], [3.94, 0.04, 3.9], [7.97, 2.83, 8.17], [7.77, 8.39, 10.35], [0.63, 6.61, 4.8], [1.98, 5.25, 2.51], [8.49, 4.95, 5.24], [6.71, 6.15, 8.28], [0.12, 9.78, 10.58], [7.04, 10.13, 6.03], [8.38, 1.07, 0.62]], "Zr": [[2.89, 2.32, 9.63], [0.65, 4.49, 7.35], [3.72, 4.61, 6.09], [4.63, 1.39, 6.87], [0.76, 1.64, 1.84], [9.69, 4.49, 1.71], [6.33, 6.01, 1.15]]}}, "density": {"method": "The volume that VASP's r²SCAN+rVV10 gave after the learned potential's quench.", "known_error": "It was 4% from the measured density (root mean square) in 45 oxide glasses and dense films.", "g_per_cm3": 6.18}, "thermal_conductivity": {"method": "Calculated by the harmonic theory of Allen and Feldman, in r²SCAN+rVV10 without spin, by our plane-wave PAW DFT code. That relaxed the cell's atoms again at its volume, to 0.003 eV/Å, and found its force constants by perturbation theory, at 500 eV and Γ. They were interpolated to 4×4×4 wavevectors, with the long-ranged forces of the Born charges. A mode's diffusivity sums its couplings to the others by the heat flux, and we gave that sum's delta function a Gaussian's standard deviation of 1.2 meV, which is four spacings of the lower half of the modes. The modes have Bose–Einstein statistics, and the structure is frozen at every temperature. Anharmonicity, the long free paths of sound waves, any electrons' heat and a film's interfaces are left out.", "known_error": "It usually reads low, and it failed its check on films. For about 55 bulk oxide glasses at room temperature, it gave a median 0.8 of the measured value, and 0.65 to 1.1 for eight in ten. About a quarter of those were measured as diffusivities, which we multiplied by our own heat capacities. For 19 oxide and nitride films the median was 0.8 too, but that range was 0.5 to 1.6, and it predicted the changes between one laboratory's films no better than assuming none. In–Zn and In–Ga–Zn oxides read 0.45 to 0.75, and no oxide of Hf or Zr could be checked. Other temperatures are nearly unchecked, and the cold values can be much lower still, as Si₃N₄'s was at 100 K.", "cautions": ["Some of these results are doubtful; see the notes after them."], "at_300_k_w_per_m_k": 0.747, "along_x_y_and_z_at_300_k_w_per_m_k": [0.797, 0.774, 0.67], "by_temperature_w_per_m_k": {"100 K": 0.384, "150 K": 0.522, "200 K": 0.62, "250 K": 0.693, "300 K": 0.747, "400 K": 0.819, "500 K": 0.861, "600 K": 0.888}, "notes_on_the_results": {"cautions": ["In this cell, some interpolated modes away from Γ are imaginary, and are left out."]}}, "dielectric_response": {"method": "Perturbation theory in r²SCAN+rVV10 by our DFT code, on a shifted 2×2×2 mesh, with the ions' part from the harmonic modes at Γ. One soft mode can dominate that part in a cell.", "known_error": "These weren't themselves checked against measurements. In 356 oxide cells both constants were a median 2% above those of a method in VASP, whose static constant erred by about 25% against measured oxides. That one was 1.6 to 1.8 times too high for five of nine films with much La or Zr, and only 0.4 to 0.6 of the four highest measured constants, those of Nb₂O₅, SrTa₂O₆, LaLuO₃ and a bismuth borate.", "electronic_dielectric_constant": 3.95, "static_dielectric_constant": 14.9, "mean_born_charges_e": {"O": -2.31, "Si": 3.84, "Ta": 5.84, "Zr": 5.25}}, "run_times": ["r²SCAN+rVV10 relaxation, perturbation theory with a field and Allen–Feldman sums in our DFT code (98 atoms): 679 s on 16 vCPUs (AMD EPYC)."]}